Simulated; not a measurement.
{"formula": "TaWFe4", "space_group": "F-43m", "property": "magnetocrystalline anisotropy and orbital moments", "method": {"name": "r²SCAN with spin–orbit coupling, by second variation with a local stand-in for r²SCAN's exchange–correlation kernel in the spins' response", "program": "dft", "known_error": "We haven't tested its orbital moments against measurements."}, "notes": ["Orbital moments are means over a site's atoms, within atomic spheres, in second variation, and positive where parallel to the atom's spin.", "The finest k-mesh has 512 points, with 55 empty bands and a smearing of 0.1 eV.", "The remaining notes are on the crystal's structure and ground state.", "r²SCAN puts the magnetic metals Cr, Fe and Co too low in energy beside many of their compounds, so one that has been made can seem unstable, most of all where that element is among its competing phases.", "r²SCAN can give a metal moments that are too large, or that the real one lacks, and can choose the wrong order."], "structure": {"cell": {"a": 6.808}, "sites": [["Ta", "4a", 0, 0, 0], ["W", "4c", 0.25, 0.25, 0.25], ["Fe", "16e", 0.6247, 0.6247, 0.6247]], "relaxed_in": "r²SCAN", "starting_structure": "a calculated one from the Alexandria database"}, "values": {"anisotropy_constant_MJ_per_m3": null, "spin_magnetisation_T": 1.41, "orbital_moments_μB": {"spins along a": {"Ta": 0.008, "W": -0.073, "Fe": 0.06}}}, "ground_state": {"method": "r²SCAN", "program": "dft", "energy_above_hull_meV_per_atom": 69, "magnetic_order": "ferromagnetic"}, "notes_on_the_results": {"notes": ["Spin–orbit coupling is added to the collinear state by second variation. In r²SCAN the spin moments within atomic spheres are Ta −0.13, W 0.25, Fe 2.48 μB.", "The crystal and its order are cubic, so to second order in the coupling no direction is favoured. The fourth-order constant that is left isn't calculated. In a metal it is usually some hundredths of a MJ/m³, but can be much more where an atom has a large orbital moment."]}, "run_times": {"this_property": ["r²SCAN single point with force-theorem magnetic anisotropy (6 atoms, 8×8×8 k-mesh, spin-polarised): 40 s on 4 vCPUs (Intel Xeon)."]}}